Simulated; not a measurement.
{"formula": "NaGd2WO6", "space_group": "C2/m", "property": "band gap", "method": {"name": "HSE06, without phonons or spin–orbit coupling", "program": "dft", "known_error": "In our one test on a magnet of a 4d or 5d metal HSE06's gap was about 2 eV wider than the measured one, and in 44 magnetic insulators of 3d metals it missed by 0.7 eV on average."}, "notes": ["Whether the gap is direct is judged in the zone of the magnetic cell, which is twice as large as the crystal's primitive cell and folds its bands.", "Spin–orbit coupling, which is left out, may change this gap.", "An atomic sphere holds only a third to three quarters of a 4d or 5d ion's spin.", "The remaining notes are on the crystal's structure and ground state.", "The gap in r²SCAN+U may be too narrow, but a U on Mo or W can also open a gap in a crystal that is really a metal.", "The magnetic orders were compared without spin–orbit coupling, which is strong on W, and can change which is lowest.", "r²SCAN+U can choose the wrong magnetic order, or give one to a crystal that really has none."], "caution": "Some of these results are doubtful; see the notes after them.", "values": {"band_gap_eV": 1.92, "gap_type": "indirect", "least_direct_gap_eV": 1.99, "band_gap_with_spin_orbit_eV": null, "sizes_of_the_largest_moments_within_atomic_spheres_μB": {"Gd": 6.87, "W": 0.41}}, "structure": {"cell": {"a": 9.978, "b": 5.676, "c": 5.605, "beta": 123.13}, "sites": [["Na", "2a", 0, 0, 0], ["Gd", "4i", 0.2484, 0, 0.7039], ["W", "2d", 0, 0.5, 0.5], ["O", "4i", 0.2936, 0, 0.1496], ["O", "8j", 0.084, 0.2595, 0.3501]], "relaxed_in": "r²SCAN+U (U = 3 eV on W)", "starting_structure": "a calculated one from the Alexandria database"}, "ground_state": {"method": "r²SCAN+U", "program": "dft", "energy_above_hull_meV_per_atom": 113, "band_gap_eV": 1.97, "band_gap_with_spin_orbit_eV": 1.95, "magnetic_order": "antiferromagnetic", "kind_of_order_is_decided_in_this_method": false}, "notes_on_the_results": {"notes": ["HSE06 can hold up moments and open a false gap in a compound of a 4d or 5d metal that is really a metal, as many ruthenates and molybdates are.", "HSE06 with spin–orbit coupling isn't set up here for magnets. The change that the coupling makes in r²SCAN+U would leave a gap of 1.90 eV, but what it does to this partly filled shell there needn't hold in HSE06.", "The remaining notes are on the crystal's structure and ground state.", "The lowest calculated mixture of competing phases rests on the fitted energy of W, with which that metal's compounds are usually off by 0.1 eV for each of its atoms, and seldom by over 0.3. Alloys and other metal-rich compounds of W are left out in r²SCAN+U, and one of them might lower the mixture.", "The magnetic order is undecided, since the lowest states are too close to rank with confidence."]}, "run_times": {"this_property": ["HSE06 single point with band energies, 2 runs (20 atoms, 32 k-points, bands at 6 k-points, spin-polarised): 65 s to 1.7 min each on 16 vCPUs (Intel Xeon).", "PBEsol+U single point, 2 runs (20 atoms, 12 k-points, spin-polarised): 11 to 28 s each on 4 vCPUs (Intel Xeon).", "PBEsol+U search for the lowest filling of the orbitals (20 atoms, 12 k-points, spin-polarised, light settings): 3.7 min on 4 vCPUs (Intel Xeon).", "Together these used 62 vCPU-minutes."]}}